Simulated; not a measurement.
{"formula": "AgCuIn2Se4", "space_group": "I-42m", "property": "Seebeck coefficient against doping and temperature", "of": {"carriers": "holes"}, "method": {"name": "Boltzmann equation at a constant relaxation time, on r²SCAN's bands with spin–orbit coupling and without rVV10", "program": "The DFT code and BoltzTraP2 26.3.1", "known_error": "In our tests on six undoped semimetals at 300 K, it had the wrong sign in four, and missed the measured coefficients by 9 to 177 μV/K. In later tests with the DFT code on ScAs and WSi₂, whose bands overlap by over 1 eV, it had the right signs, and missed their small coefficients by up to 7 μV/K. In our tests on 18 doped crystals with gaps under 1 eV in r²SCAN, it missed 76 measured coefficients by 24 μV/K in the median, and nine in ten by under 100."}, "notes": ["BoltzTraP2 interpolated the bands from 142 k-points that symmetry leaves distinct, and misses further points near the edges by about 3 meV.", "The undoped values hang on the gap, and the coefficient above all on the assumption that electrons and holes have the same relaxation time.", "Each mass is that of one parabolic band with as many holes and the same conductivity or Seebeck coefficient. Those are of the holes alone, and count the undoped crystal's own among them.", "The values without an axis are for grains of all orientations side by side.", "While one sign of carrier conducts, the coefficient depends on how the relaxation time changes with energy, and not on its length. The second set of values has scattering in proportion to the density of states, which in doped crystals missed measurements by more, nearly always falling short, and sometimes had the wrong sign.", "Doping only moves the Fermi level in the static crystal's bands, which is crude at 10²¹ per cm³. Phonon drag and polarons are left out, and whether the crystal can be so doped or so heated isn't calculated.", "The remaining notes are on the crystal's structure and ground state.", "r²SCAN+rVV10 puts Cu's and Ag's filled d levels too high, so such a compound's gap is typically 0.6 to 1.1 eV too narrow, and can close."], "caution": "Some of these results are doubtful; see the notes after them.", "structure": {"cell": {"a": 5.921, "c": 11.774}, "sites": [["Ag", "2a", 0, 0, 0], ["Cu", "2b", 0, 0, 0.5], ["In", "4d", 0, 0.5, 0.25], ["Se", "8i", 0.2338, 0.2338, 0.3825]], "relaxed_in": "r²SCAN+rVV10", "starting_structure": "a calculated one from the Alexandria database"}, "values": {"net_doping_per_cm3": [1e+18, 1e+19, 1e+20, 1e+21], "seebeck_coefficient_microvolt_per_K": {"300 K": [-45, 198, 159, 63], "600 K": [-54, 38, 235, 115], "900 K": [-52, -16, 216, 152]}, "seebeck_coefficient_with_scattering_by_density_of_states_microvolt_per_K": {"300 K": [-68, -145, -72, 27], "600 K": [-38, -62, -150, 12], "900 K": [-32, -41, -99, -78]}, "seebeck_coefficient_by_axis_microvolt_per_K": {"a": {"300 K": [-44, 195, 156, 64], "600 K": [-50, 41, 234, 118], "900 K": [-47, -11, 219, 156]}, "c": {"300 K": [-47, 208, 166, 61], "600 K": [-63, 32, 239, 108], "900 K": [-63, -29, 209, 143]}}, "conductivity_over_relaxation_time_1e18_per_ohm_m_s": {"300 K": [0.39, 0.46, 3.3, 29], "600 K": [1.4, 1.2, 3.3, 28], "900 K": [2.8, 2.6, 3.6, 25]}, "conductivity_over_relaxation_time_by_axis_1e18_per_ohm_m_s": {"a": {"300 K": [0.43, 0.5, 3.5, 30], "600 K": [1.4, 1.2, 3.4, 29], "900 K": [2.9, 2.7, 3.8, 27]}, "c": {"300 K": [0.31, 0.39, 2.8, 28], "600 K": [1.3, 1.1, 2.9, 25], "900 K": [2.7, 2.4, 3.2, 22]}}, "undoped_seebeck_coefficient_microvolt_per_K": {"300 K": -75, "600 K": -62, "900 K": -56}, "undoped_seebeck_coefficient_with_scattering_by_density_of_states_microvolt_per_K": {"300 K": -51, "600 K": -35, "900 K": -31}, "undoped_seebeck_coefficient_by_axis_microvolt_per_K": {"a": {"300 K": -72, "600 K": -58, "900 K": -51}, "c": {"300 K": -83, "600 K": -71, "900 K": -66}}, "undoped_conductivity_over_relaxation_time_1e18_per_ohm_m_s": {"300 K": 0.46, "600 K": 1.4, "900 K": 2.9}, "undoped_conductivity_over_relaxation_time_by_axis_1e18_per_ohm_m_s": {"a": {"300 K": 0.51, "600 K": 1.5, "900 K": 2.9}, "c": {"300 K": 0.38, "600 K": 1.3, "900 K": 2.7}}, "undoped_carriers_of_each_sign_per_cm3": {"300 K": 9.5e+17, "600 K": 4.8e+18, "900 K": 1.3e+19}, "fermi_level_below_the_valence_band_top_eV": {"300 K": [-0.06, -0.01, 0.07, 0.23], "600 K": [-0.14, -0.1, 0.02, 0.21], "900 K": [-0.21, -0.18, -0.05, 0.18]}, "conductivity_mass_in_electron_masses": {"300 K": [0.79, 0.8, 0.86, 0.97], "600 K": [0.89, 0.89, 0.91, 1.0], "900 K": [0.99, 0.99, 1.0, 1.1]}, "seebeck_mass_in_electron_masses": {"300 K": [1.2, 1.2, 1.4, 2.1], "600 K": [1.6, 1.6, 1.7, 2.1], "900 K": [1.9, 1.9, 1.9, 2.1]}, "highest_power_factor_over_relaxation_time_1e10_W_per_m_K2_s": {"300 K": 12, "600 K": 37, "900 K": 59}, "doping_at_that_power_factor_per_cm3": {"300 K": 9e+20, "600 K": 1e+21, "900 K": 1e+21}, "seebeck_coefficient_at_that_power_factor_microvolt_per_K": {"300 K": 66, "600 K": 115, "900 K": 152}, "with_a_coefficient_of_at_least_100_microvolt_per_K": {"highest_power_factor_over_relaxation_time_1e10_W_per_m_K2_s": {"300 K": 11}, "doping_at_that_power_factor_per_cm3": {"300 K": 3e+20}, "seebeck_coefficient_at_that_power_factor_microvolt_per_K": {"300 K": 101}}, "gap_of_these_bands_eV": 0.01}, "ground_state": {"method": "r²SCAN+rVV10", "program": "dft", "energy_above_hull_meV_per_atom": 6, "magnetic_order": "none"}, "notes_on_the_results": {"notes": ["The undoped crystal's own electrons and holes change the coefficient by 10 μV/K or more up to 10¹⁹ per cm³ at 300 K, up to 10²⁰ at 600 K and up to 10²⁰ at 900 K, and the second set's often at heavier doping and lower temperature too. Those values, of which some even have their sign reversed, hang on the gap, and on giving electrons and holes the same relaxation time. r²SCAN usually makes a gap too narrow. HSE06 gives these bands a gap of 0.59 eV.", "The bands have next to no gap or overlap, against a gap or overlap of under 0.05 eV without spin–orbit coupling. A narrow gap or an overlap can change much with the method, and these results with it.", "Within 0.3 eV of their top, the valence bands have maxima at a point near k = (0, 0, 0.06) (2 valleys) and at Γ (one valley, 0.21 eV lower). Here k is in the reciprocal axes of the conventional cell. Valleys with a barrier of under 15 meV between them count as one.", "If the real crystal has a gap, even HSE06 may leave it too narrow or closed, since the structure was relaxed without one, which can move the bonds that set it.", "The highest power factor is sought among the dopings of 10¹⁷ to 10²¹ per cm³ that give the coefficient the carriers' own sign, and leave the Fermi level within 0.5 eV of the gap. At 600 and 900 K it is still rising at one of those limits. At 300 K its coefficient is under 100 μV/K in size, so the carriers' own conduction of heat would leave a poor thermoelectric."]}, "run_times": {"this_property": ["r²SCAN single point, 2 runs (8 atoms): 7 s (75 k-points) and 17 s (432 k-points) on 4 vCPUs (AMD EPYC).", "r²SCAN single point with band energies, 2 runs (8 atoms, 245 k-points): 11 s (bands at 3 k-points) and 27 s (bands at 105 k-points) on 4 vCPUs (AMD EPYC).", "r²SCAN single point with band energies (8 atoms, 245 k-points, bands at 301 k-points): 20 s on 16 vCPUs (AMD EPYC).", "r²SCAN+SOC single point with band energies, 4 runs (8 atoms, 245 k-points): from 15 s (bands at 12 k-points) to 35 s (bands at 72 k-points) on 16 vCPUs (AMD EPYC), summing to 93 s.", "BoltzTraP2, band interpolation and Boltzmann transport (8 atoms, 10 bands, 142 irreducible k-points): 10 s on 4 vCPUs (AMD EPYC).", "BoltzTraP2, band interpolation and search for valleys (8 atoms, 10 bands, 142 irreducible k-points): 11 s on 4 vCPUs (AMD EPYC).", "Together these used 36 vCPU-minutes."]}}